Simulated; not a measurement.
{"formula": "Ni(O2)2F2", "space_group": "Pca2_1", "property": "infrared spectrum", "method": {"name": "r²SCAN+rVV10, from the harmonic vibrations at Γ and the Born charges, with those charges from Berry phases, and with the electronic permittivity in HSE06", "program": "dft", "known_error": "In our tests of r²SCAN on 200 measured infrared and Raman lines of 41 crystals, half of the frequencies were within 1.6% and nine in ten within 7%, soft ones worst, but no intensity was compared with a measurement; none of those tests was on a magnet."}, "notes": ["In our tests HSE06's electronic permittivity was 5% below the measured one in MnO, and 7 to 25% below PBEsol+U's in four oxides.", "By symmetry, the optical modes are 21A2, seen in Raman spectra alone; and 20A1 + 20B1 + 20B2, seen in both Raman and infrared spectra.", "Only a few kinds of bond are examined in naming a mode's motion, so it may also stretch others.", "The lines are at their harmonic, transverse frequencies. Stability away from Γ wasn't calculated. Intensities are areas, averaged over directions and for a mole of the formula as it's written. A relative one has the largest as 100, and is null where symmetry forbids the line. Brackets give the direction of the field that is absorbed. Only the main shares of the kinetic energy are given.", "The remaining notes are on the crystal's structure and ground state.", "Without a U, the gap in r²SCAN+rVV10 of a compound with moments on an open d shell can be several times too narrow.", "r²SCAN+rVV10 can choose the wrong magnetic order, or give one to a crystal that really has none."], "caution": "Some of these results are doubtful; see the notes after them.", "values": {"infrared_active_lines": 60, "strongest_line_cm-1": 495, "its_intensity_km_per_mol": 189, "total_intensity_km_per_mol": 1059, "highest_polar_longitudinal_frequency_cm-1": 1532, "lines": [{"frequency_cm-1": 29, "symmetry": "A1 (∥ c)", "relative_intensity": 0, "raman_active": true, "kinetic_energy": "Ni 46%, F 30%, O 24%"}, {"frequency_cm-1": 30, "symmetry": "B2 (∥ b)", "relative_intensity": 0, "raman_active": true, "kinetic_energy": "Ni 38%, O 36%, F 26%"}, {"frequency_cm-1": 31, "symmetry": "B1 (∥ a)", "relative_intensity": 0, "raman_active": true, "kinetic_energy": "O 81%", "motion": "shifts O₂ groups"}, {"frequency_cm-1": 44, "symmetry": "A2", "relative_intensity": null, "raman_active": true, "kinetic_energy": "O 57%, Ni 24%, F 19%"}, {"frequency_cm-1": 50, "symmetry": "A2", "relative_intensity": null, "raman_active": true, "kinetic_energy": "O 52%, Ni 27%, F 21%"}, {"frequency_cm-1": 67, "symmetry": "B2 (∥ b)", "relative_intensity": 0, "raman_active": true, "kinetic_energy": "O 86%"}, {"frequency_cm-1": 68, "symmetry": "B1 (∥ a)", "relative_intensity": 0, "raman_active": true, "kinetic_energy": "O 96%", "motion": "turns O₂ groups"}, {"frequency_cm-1": 68, "symmetry": "A1 (∥ c)", "relative_intensity": 0, "raman_active": true, "kinetic_energy": "O 97%", "motion": "turns O₂ groups"}, {"frequency_cm-1": 79, "symmetry": "A2", "relative_intensity": null, "raman_active": true, "kinetic_energy": "O 95%", "motion": "shifts O₂ groups"}, {"frequency_cm-1": 80, "symmetry": "A1 (∥ c)", "relative_intensity": 0, "raman_active": true, "kinetic_energy": "O 97%", "motion": "turns O₂ groups"}, {"frequency_cm-1": 81, "symmetry": "A2", "relative_intensity": null, "raman_active": true, "kinetic_energy": "O 93%"}, {"frequency_cm-1": 91, "symmetry": "B2 (∥ b)", "relative_intensity": 0, "raman_active": true, "kinetic_energy": "O 86%", "motion": "shifts O₂ groups"}, {"frequency_cm-1": 105, "symmetry": "B1 (∥ a)", "relative_intensity": 0, "raman_active": true, "kinetic_energy": "O 94%", "motion": "shifts O₂ groups"}, {"frequency_cm-1": 106, "symmetry": "A2", "relative_intensity": null, "raman_active": true, "kinetic_energy": "O 95%", "motion": "shifts O₂ groups"}, {"frequency_cm-1": 108, "symmetry": "B2 (∥ b)", "relative_intensity": 0, "raman_active": true, "kinetic_energy": "O 95%", "motion": "turns O₂ groups"}, {"frequency_cm-1": 109, "symmetry": "A1 (∥ c)", "relative_intensity": 0, "raman_active": true, "kinetic_energy": "O 86%", "motion": "shifts O₂ groups"}, {"frequency_cm-1": 114, "symmetry": "B1 (∥ a)", "relative_intensity": 0, "raman_active": true, "kinetic_energy": "O 93%"}, {"frequency_cm-1": 119, "symmetry": "A1 (∥ c)", "relative_intensity": 0, "raman_active": true, "kinetic_energy": "O 84%", "motion": "shifts O₂ groups"}, {"frequency_cm-1": 124, "symmetry": "A2", "relative_intensity": null, "raman_active": true, "kinetic_energy": "O 91%", "motion": "shifts O₂ groups"}, {"frequency_cm-1": 127, "symmetry": "B2 (∥ b)", "relative_intensity": 0, "raman_active": true, "kinetic_energy": "O 86%"}, {"frequency_cm-1": 130, "symmetry": "B2 (∥ b)", "relative_intensity": 0, "raman_active": true, "kinetic_energy": "O 76%", "motion": "shifts O₂ groups"}, {"frequency_cm-1": 138, "symmetry": "A1 (∥ c)", "relative_intensity": 0, "raman_active": true, "kinetic_energy": "O 87%", "motion": "shifts O₂ groups"}, {"frequency_cm-1": 139, "symmetry": "B1 (∥ a)", "relative_intensity": 0, "raman_active": true, "kinetic_energy": "O 88%", "motion": "shifts O₂ groups"}, {"frequency_cm-1": 141, "symmetry": "B2 (∥ b)", "relative_intensity": 0, "raman_active": true, "kinetic_energy": "O 91%", "motion": "shifts O₂ groups"}, {"frequency_cm-1": 142, "symmetry": "A1 (∥ c)", "relative_intensity": 0, "raman_active": true, "kinetic_energy": "O 81%", "motion": "shifts O₂ groups"}, {"frequency_cm-1": 143, "symmetry": "A2", "relative_intensity": null, "raman_active": true, "kinetic_energy": "O 92%", "motion": "shifts O₂ groups"}, {"frequency_cm-1": 147, "symmetry": "B1 (∥ a)", "relative_intensity": 0, "raman_active": true, "kinetic_energy": "O 88%", "motion": "shifts O₂ groups"}, {"frequency_cm-1": 151, "symmetry": "B1 (∥ a)", "relative_intensity": 0, "raman_active": true, "kinetic_energy": "O 59%, Ni 33%"}, {"frequency_cm-1": 156, "symmetry": "A2", "relative_intensity": null, "raman_active": true, "kinetic_energy": "O 59%, Ni 26%, F 16%"}, {"frequency_cm-1": 166, "symmetry": "A1 (∥ c)", "relative_intensity": 0, "raman_active": true, "kinetic_energy": "O 86%", "motion": "shifts O₂ groups"}, {"frequency_cm-1": 169, "symmetry": "A2", "relative_intensity": null, "raman_active": true, "kinetic_energy": "O 58%, Ni 31%"}, {"frequency_cm-1": 170, "symmetry": "B1 (∥ a)", "relative_intensity": 0, "raman_active": true, "kinetic_energy": "O 61%, Ni 28%"}, {"frequency_cm-1": 172, "symmetry": "B2 (∥ b)", "relative_intensity": 1, "raman_active": true, "kinetic_energy": "O 81%", "motion": "shifts O₂ groups"}, {"frequency_cm-1": 175, "symmetry": "B2 (∥ b)", "relative_intensity": 0, "raman_active": true, "kinetic_energy": "O 83%", "motion": "shifts O₂ groups"}, {"frequency_cm-1": 177, "symmetry": "A1 (∥ c)", "relative_intensity": 4, "raman_active": true, "kinetic_energy": "O 77%", "motion": "shifts O₂ groups"}, {"frequency_cm-1": 180, "symmetry": "B1 (∥ a)", "relative_intensity": 0, "raman_active": true, "kinetic_energy": "F 77%, O 21%"}, {"frequency_cm-1": 183, "symmetry": "A2", "relative_intensity": null, "raman_active": true, "kinetic_energy": "F 69%, O 31%"}, {"frequency_cm-1": 193, "symmetry": "B1 (∥ a)", "relative_intensity": 3, "raman_active": true, "kinetic_energy": "O 78%", "motion": "shifts O₂ groups"}, {"frequency_cm-1": 197, "symmetry": "A2", "relative_intensity": null, "raman_active": true, "kinetic_energy": "O 76%, Ni 18%", "motion": "shifts O₂ groups"}, {"frequency_cm-1": 198, "symmetry": "A1 (∥ c)", "relative_intensity": 0, "raman_active": true, "kinetic_energy": "F 48%, Ni 35%, O 17%"}, {"frequency_cm-1": 198, "symmetry": "B2 (∥ b)", "relative_intensity": 0, "raman_active": true, "kinetic_energy": "F 49%, Ni 32%, O 18%"}, {"frequency_cm-1": 213, "symmetry": "B2 (∥ b)", "relative_intensity": 0, "raman_active": true, "kinetic_energy": "F 82%, O 16%"}, {"frequency_cm-1": 213, "symmetry": "A1 (∥ c)", "relative_intensity": 0, "raman_active": true, "kinetic_energy": "F 86%"}, {"frequency_cm-1": 218, "symmetry": "B2 (∥ b)", "relative_intensity": 0, "raman_active": true, "kinetic_energy": "Ni 48%, F 35%, O 17%"}, {"frequency_cm-1": 219, "symmetry": "A1 (∥ c)", "relative_intensity": 2, "raman_active": true, "kinetic_energy": "Ni 46%, F 31%, O 23%"}, {"frequency_cm-1": 226, "symmetry": "B1 (∥ a)", "relative_intensity": 1, "raman_active": true, "kinetic_energy": "F 82%"}, {"frequency_cm-1": 226, "symmetry": "A2", "relative_intensity": null, "raman_active": true, "kinetic_energy": "F 84%"}, {"frequency_cm-1": 269, "symmetry": "B1 (∥ a)", "relative_intensity": 0, "raman_active": true, "kinetic_energy": "Ni 56%, F 27%, O 17%"}, {"frequency_cm-1": 270, "symmetry": "A2", "relative_intensity": null, "raman_active": true, "kinetic_energy": "Ni 55%, F 27%, O 18%"}, {"frequency_cm-1": 325, "symmetry": "A1 (∥ c)", "relative_intensity": 0, "raman_active": true, "kinetic_energy": "O 74%, F 24%", "motion": "turns O₂ groups"}, {"frequency_cm-1": 328, "symmetry": "B2 (∥ b)", "relative_intensity": 5, "raman_active": true, "kinetic_energy": "O 74%, F 25%", "motion": "turns O₂ groups"}, {"frequency_cm-1": 332, "symmetry": "A2", "relative_intensity": null, "raman_active": true, "kinetic_energy": "O 71%, F 20%", "motion": "turns O₂ groups"}, {"frequency_cm-1": 335, "symmetry": "B1 (∥ a)", "relative_intensity": 0, "raman_active": true, "kinetic_energy": "O 72%, F 20%", "motion": "turns O₂ groups"}, {"frequency_cm-1": 347, "symmetry": "B1 (∥ a)", "relative_intensity": 0, "raman_active": true, "kinetic_energy": "O 77%, F 23%", "motion": "turns O₂ groups"}, {"frequency_cm-1": 348, "symmetry": "A2", "relative_intensity": null, "raman_active": true, "kinetic_energy": "O 76%, F 23%", "motion": "turns O₂ groups"}, {"frequency_cm-1": 348, "symmetry": "B2 (∥ b)", "relative_intensity": 4, "raman_active": true, "kinetic_energy": "O 85%", "motion": "turns O₂ groups"}, {"frequency_cm-1": 349, "symmetry": "A1 (∥ c)", "relative_intensity": 0, "raman_active": true, "kinetic_energy": "O 87%", "motion": "turns O₂ groups"}, {"frequency_cm-1": 369, "symmetry": "A1 (∥ c)", "relative_intensity": 11, "raman_active": true, "kinetic_energy": "F 68%, O 20%", "motion": "stretches Ni–F"}, {"frequency_cm-1": 369, "symmetry": "B2 (∥ b)", "relative_intensity": 2, "raman_active": true, "kinetic_energy": "F 66%, O 22%", "motion": "stretches Ni–F"}, {"frequency_cm-1": 391, "symmetry": "B1 (∥ a)", "relative_intensity": 6, "raman_active": true, "kinetic_energy": "F 81%", "motion": "stretches Ni–F"}, {"frequency_cm-1": 392, "symmetry": "A2", "relative_intensity": null, "raman_active": true, "kinetic_energy": "F 80%", "motion": "stretches Ni–F"}, {"frequency_cm-1": 410, "symmetry": "B1 (∥ a)", "relative_intensity": 12, "raman_active": true, "kinetic_energy": "F 67%, Ni 21%", "motion": "stretches Ni–F"}, {"frequency_cm-1": 411, "symmetry": "B2 (∥ b)", "relative_intensity": 21, "raman_active": true, "kinetic_energy": "F 69%, Ni 26%", "motion": "stretches Ni–F"}, {"frequency_cm-1": 411, "symmetry": "A1 (∥ c)", "relative_intensity": 56, "raman_active": true, "kinetic_energy": "F 69%, Ni 25%", "motion": "stretches Ni–F"}, {"frequency_cm-1": 414, "symmetry": "A2", "relative_intensity": null, "raman_active": true, "kinetic_energy": "F 65%, Ni 20%", "motion": "stretches Ni–F"}, {"frequency_cm-1": 457, "symmetry": "A1 (∥ c)", "relative_intensity": 3, "raman_active": true, "kinetic_energy": "F 88%", "motion": "stretches Ni–F"}, {"frequency_cm-1": 457, "symmetry": "B2 (∥ b)", "relative_intensity": 0, "raman_active": true, "kinetic_energy": "F 88%", "motion": "stretches Ni–F"}, {"frequency_cm-1": 460, "symmetry": "B1 (∥ a)", "relative_intensity": 83, "raman_active": true, "kinetic_energy": "F 76%, Ni 23%", "motion": "stretches Ni–F"}, {"frequency_cm-1": 490, "symmetry": "A2", "relative_intensity": null, "raman_active": true, "kinetic_energy": "F 79%, Ni 21%", "motion": "stretches Ni–F"}, {"frequency_cm-1": 495, "symmetry": "A1 (∥ c)", "relative_intensity": 100, "raman_active": true, "kinetic_energy": "F 56%, Ni 41%", "motion": "stretches Ni–F"}, {"frequency_cm-1": 495, "symmetry": "B2 (∥ b)", "relative_intensity": 15, "raman_active": true, "kinetic_energy": "F 56%, Ni 41%", "motion": "stretches Ni–F"}, {"frequency_cm-1": 515, "symmetry": "B1 (∥ a)", "relative_intensity": 0, "raman_active": true, "kinetic_energy": "F 63%, Ni 36%", "motion": "stretches Ni–F"}, {"frequency_cm-1": 515, "symmetry": "A2", "relative_intensity": null, "raman_active": true, "kinetic_energy": "F 64%, Ni 36%", "motion": "stretches Ni–F"}, {"frequency_cm-1": 1490, "symmetry": "A1 (∥ c)", "relative_intensity": 50, "raman_active": true, "kinetic_energy": "O 100%", "motion": "stretches O–O"}, {"frequency_cm-1": 1491, "symmetry": "B1 (∥ a)", "relative_intensity": 48, "raman_active": true, "kinetic_energy": "O 100%", "motion": "stretches O–O"}, {"frequency_cm-1": 1491, "symmetry": "A2", "relative_intensity": null, "raman_active": true, "kinetic_energy": "O 100%", "motion": "stretches O–O"}, {"frequency_cm-1": 1494, "symmetry": "B2 (∥ b)", "relative_intensity": 41, "raman_active": true, "kinetic_energy": "O 100%", "motion": "stretches O–O"}, {"frequency_cm-1": 1519, "symmetry": "B1 (∥ a)", "relative_intensity": 76, "raman_active": true, "kinetic_energy": "O 100%", "motion": "stretches O–O"}, {"frequency_cm-1": 1528, "symmetry": "B2 (∥ b)", "relative_intensity": 7, "raman_active": true, "kinetic_energy": "O 100%", "motion": "stretches O–O"}, {"frequency_cm-1": 1528, "symmetry": "A1 (∥ c)", "relative_intensity": 0, "raman_active": true, "kinetic_energy": "O 100%", "motion": "stretches O–O"}, {"frequency_cm-1": 1528, "symmetry": "A2", "relative_intensity": null, "raman_active": true, "kinetic_energy": "O 100%", "motion": "stretches O–O"}]}, "structure": {"cell": {"a": 14.265, "b": 4.8, "c": 5.22}, "sites": [["Ni", "4a", 0.205, 0.3173, 0], ["O", "4a", 0.0512, 0.4846, 0.3078], ["O", "4a", 0.1098, 0.5766, 0.1616], ["O", "4a", 0.095, 1.0738, 0.8875], ["O", "4a", 0.081, 1.0071, 0.6669], ["F", "4a", 0.207, 0.0994, 0.3037], ["F", "4a", 0.1981, 0.5219, 0.6872]], "relaxed_in": "r²SCAN+rVV10", "starting_structure": "a calculated one from the Alexandria database"}, "ground_state": {"method": "r²SCAN+rVV10", "program": "dft", "energy_above_hull_meV_per_atom": 130, "magnetic_order": "antiferromagnetic"}, "notes_on_the_results": {"notes": ["The second strongest line, at 460 cm⁻¹, is 83% as strong as the strongest, so a small error could make them change places.", "The Born charges, as means over directions and each element's atoms, are 1.65 for Ni, 0.10 for O and −1.03 for F. A line's dipole needn't follow from the mean Born charges, since their principal values run from 1.13 to 2.51 for Ni, from −1.07 to 1.42 for O and from −1.90 to −0.42 for F.", "The remaining notes are on the crystal's structure and ground state.", "The crystal's relaxation moved far from the starting structure."]}, "run_times": {"this_property": ["r²SCAN+rVV10 finite-difference Γ-point phonons with their ground state (56 atoms, 30 k-points, spin-polarised): 80 min on 16 vCPUs (Intel Xeon).", "r²SCAN+rVV10 single point with Berry-phase polarisation, 43 runs (56 atoms, 36 k-points, spin-polarised): 44 s to 4.2 min each on 16 vCPUs, summing to 73 min.", "HSE06 single point (56 atoms, 6 k-points, spin-polarised): 3.6 min on 16 vCPUs (Intel Xeon).", "HSE06 DFPT permittivity and Born charges with their ground state (56 atoms, 6 k-points, further k-points of its own for the field's response, spin-polarised): 10 min on 32 vCPUs (AMD EPYC).", "Together these used 47 vCPU-hours."]}}